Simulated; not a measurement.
{"title": "First ligand exchange, on hydroxylated monoclinic ZrO₂(-111), with 2.3 terminal OH, 2.3 bridging OH and 2.3 H₂O per nm²: MgCp₂ binds at O–H and loses Cp as CpH", "sort": "first ligand exchange", "process": "Steps of this sort occur in a precursor's half-cycle of atomic layer deposition. These molecules and this surface are one of many combinations that were calculated for comparison, and need not be a working process.", "equation": "O–H* + MgCp₂ → O–Mg(C₅H₅)* + CpH", "notation": "A star marks what is bound to the surface. Cp is cyclopentadienyl.", "surface": "hydroxylated monoclinic ZrO₂(-111), with 2.3 terminal OH, 2.3 bridging OH and 2.3 H₂O per nm²", "molecules": ["MgCp₂, bis(cyclopentadienyl)magnesium", "CpH, cyclopentadiene"], "series": [{"series": "on several surfaces: MgCp₂ binds at X–H and loses Cp as CpH", "what_changes": "the surface", "here": "hydroxylated monoclinic ZrO₂(-111), with 2.3 terminal OH, 2.3 bridging OH and 2.3 H₂O per nm²"}], "method": {"slab": "The slab was cut from the bulk crystal, with 3 trilayers, of which the lowest is held. Water was partly split on it, at places that were sought with the learned potential PET-MAD and ranked in r²SCAN+rVV10. Its back has the same ending, which is held too. The cell has r²SCAN+rVV10's own lattice constants. For this record DFT relaxed all but the 54 held atoms of the slab's 144 (Zr₃₆H₂₄O₈₄), in a periodic cell of 11.97 by 12.18 Å at 114° (1.33 nm²) that is 30 Å high.", "dft": "Plane-wave PAW DFT in our DFT code, with a cutoff of 540 eV (around which the plane waves fade out), the Γ point alone, Gaussian smearing of 0.01 eV and a dipole correction. Each gas is one molecule in a box, at the same cutoff. Structures were converged on r²SCAN+rVV10's own forces, to 0.03 eV/Å unless a doubt says otherwise, by our optimiser, in which a learned potential only chooses the next point. Each energy is then a single point with a search for lower electronic states, magnetic ones included. The values in HSE06-D3(BJ), rev-vdW-DF2, RPBE and ωB97M-V are such single points on r²SCAN+rVV10's structures, and not those methods' own minima or saddles. RPBE has no dispersion term, so can put a state that dispersion binds, as it does a large adsorbed molecule, far too high.", "search": "Paths were searched with the potential PET-MAD (PET-MAD-S 1.6, learned from r²SCAN without spin), with D3(BJ) added. From 30 choices of reacting atoms it relaxed 224 poses with the bonds half made, tried to climb from 32 of them to saddles, and drove the bonds from 20 other starts, and found 39 paths, repeats included. The choices were of these sorts: at an OH₂ bonded to one Zr, with that group's own hydrogen; at an OH bonded to one Zr, with that group's own hydrogen; at an OH bonded to two Zr, with that group's own hydrogen; at an OH₂ bonded to one Zr, with the proton of a neighbour, an OH bonded to one Zr; at an OH bonded to two Zr, with the proton of a neighbour, an OH bonded to one Zr; at an OH bonded to one Zr, with the proton of a neighbour, an OH₂ bonded to one Zr; at an OH bonded to one Zr, with the proton of a neighbour, an OH bonded to two Zr; at an OH bonded to one Zr, with that group's own hydrogen, from a start that also touches an OH₂ bonded to one Zr; and 4 more. A second learned potential made 183 further searches for saddles and relaxed 200 poses of the adsorbed gas. 9 of the lowest paths were then tried in DFT. The record gives one that runs downhill from the gas if there is one, and otherwise the lowest, preferring those without side reactions. Each saddle has a negative curvature in DFT, and was followed down on both sides. A lower path, or another reaction altogether, may exist. Any barrier between the gas and the path's start wasn't searched for in DFT.", "zero_point_terms": "They are harmonic, from the vibrations of 18 atoms at and around the reacting bonds, with all the others held. Each is for r²SCAN+rVV10's own states, and needn't suit a method whose value is between others. None is given for a value whose free molecule isn't wholly among those atoms.", "warnings": "The optimiser's points go through the program's interface for dynamics, which can warn of a trajectory's energy whenever the search jumps to an unrelated structure. A real change of electronic state at a given structure shows against its single point, and is then listed as a doubt."}, "known_errors": ["This sort of step missed our check against measurements. Against 4 measured apparent activation energies, of silanes with silica's OH and of water with Al–CH₃, with zero-point terms added, r²SCAN+rVV10 was off by 0.27 eV on average (31% of their mean size), and too low in 2. On the same structures the error was 0.26 eV (30%) in HSE06-D3(BJ), 0.28 eV (33%) in rev-vdW-DF2, 0.48 eV (56%) in RPBE. Of 5 differences over 0.3 eV between those cases, r²SCAN+rVV10 had the right sign in 3, and was off by 0.45 eV (55%) on average. One reference was measured in supercritical CO₂, and one is our slope through two measured rates. No barrier of a metal precursor, or on a nitride, was checked. As a rough test of energies, one molecule's ligand exchanges in r²SCAN+rVV10 released this share of a whole cycle's measured heat, which includes the film's condensation: 72% for Al₂O₃.", "In 97 random steps of this kind, searched with one potential, a second search with twice the tries found a path more than 0.1 eV lower, or one with no barrier, in 16, where barriers averaged 0.9 eV. Three slower ones hadn't ended, and neither search can find a mechanism that wasn't among its routes.", "On our structures, mostly of non-metals, VASP's single points repeated 133 of r²SCAN+rVV10's barriers to 0.008 eV on average (1% of their mean size), and 159 reaction energies to 0.012 eV (1%). A finer k-mesh moved such values by under 0.01 eV on average (under 1%), and by 0.17 eV at most.", "Energies are electronic ones, extrapolated to no smearing, with no zero-point, thermal or entropy terms and no spin–orbit coupling. They hold for this slab and coverage, and the slab's size wasn't varied for this case."], "doubts": ["Some of these results are doubtful; see the notes after them."], "reacting_bonds": {"site_and_mechanism": "at an OH bonded to one Zr, with the proton of a neighbour, an OH₂ bonded to one Zr", "bonds_to_form": ["H139–C146", "Mg145–O132"], "bonds_to_break": ["O133–H139"], "bonds_free_to_break_or_stay": ["Mg145–C146", "Mg145–C147", "Mg145–C148", "Mg145–C149", "Mg145–C150"]}, "outcome": "One saddle was found on the path.", "values": [{"quantity": "barrier", "definition": "The energy of the saddle less that of the adsorbed complex. The path itself starts 0.08 eV above the latter, and no barrier between those two was calculated.", "eV": null, "withheld_because": ["In the adsorbed complex, Mg145–C146, Mg145–C147, Mg145–C150, Mg145–C156, Mg145–C157, Mg145–C159 and Mg145–C160 parted, so that isn't a state of the whole gas."]}, {"quantity": "saddle's energy from the gas", "definition": "The energy of the saddle less that of the reactants apart. It's negative where the saddle lies below the gas's level.", "eV": {"r²SCAN+rVV10": -0.92, "HSE06-D3(BJ)": -1.07, "rev-vdW-DF2": -0.78, "RPBE": 0.82, "ωB97M-V": -0.83}, "agreement": "The slab's 4 methods with dispersion agree on the sign, and span 0.29 eV, or 32% of r²SCAN+rVV10's value. RPBE, without dispersion, has the opposite sign to r²SCAN+rVV10."}, {"quantity": "reverse barrier", "definition": "The energy of the saddle less that of the path's end.", "eV": {"r²SCAN+rVV10": 0.74, "HSE06-D3(BJ)": 0.77, "rev-vdW-DF2": 0.72, "RPBE": 1.12, "ωB97M-V": 1.02}, "agreement": "The slab's 4 methods with dispersion span 0.30 eV, or 41% of r²SCAN+rVV10's value.", "zero_point_term_to_add_eV": {"r²SCAN+rVV10": -0.12}}, {"quantity": "largest rise", "definition": "Each method's own largest rise from one state to a later one, between the reactants and the products, among the states that it calculated. In r²SCAN+rVV10 it's from the adsorbed complex to the saddle.", "eV": null, "withheld_because": ["In the adsorbed complex, Mg145–C146, Mg145–C147, Mg145–C150, Mg145–C156, Mg145–C157, Mg145–C159 and Mg145–C160 parted, so that isn't a state of the whole gas."]}, {"quantity": "adsorption energy", "definition": "The energy of the adsorbed complex less that of the reactants apart. In that state a ligand has largely left its centre, so the gas isn't merely adsorbed. Only places near the reacting sites were searched.", "eV": null, "withheld_because": ["In the adsorbed complex, Mg145–C146, Mg145–C147, Mg145–C150, Mg145–C156, Mg145–C157, Mg145–C159 and Mg145–C160 parted, so that isn't a state of the whole gas."]}, {"quantity": "reaction energy", "definition": "The energy of the products apart less that of the reactants apart. It's negative where the step releases energy. The surface after was relaxed from this path's end, and may not be in its lowest form.", "eV": {"r²SCAN+rVV10": -1.44, "HSE06-D3(BJ)": -1.6, "rev-vdW-DF2": -1.32, "RPBE": -0.59, "ωB97M-V": -1.55}, "agreement": "The slab's 4 methods with dispersion agree on the sign, and span 0.28 eV, or 19% of r²SCAN+rVV10's value. RPBE, without dispersion, has the same sign as r²SCAN+rVV10."}, {"quantity": "reaction energy before anything leaves", "definition": "The energy of the path's end less that of the reactants apart.", "eV": {"r²SCAN+rVV10": -1.67, "HSE06-D3(BJ)": -1.84, "rev-vdW-DF2": -1.5, "RPBE": -0.3, "ωB97M-V": -1.84}, "agreement": "The slab's 4 methods with dispersion agree on the sign, and span 0.34 eV, or 20% of r²SCAN+rVV10's value. RPBE, without dispersion, has the same sign as r²SCAN+rVV10."}, {"quantity": "desorption energy of what leaves", "definition": "The energy of the products apart less that of the path's end. It includes the surface's relaxation afterwards, and no barrier to it was searched for.", "eV": {"r²SCAN+rVV10": 0.23, "HSE06-D3(BJ)": 0.24, "rev-vdW-DF2": 0.18, "RPBE": -0.29, "ωB97M-V": 0.29}, "agreement": "The slab's 4 methods with dispersion agree on the sign, and span 0.11 eV, or 48% of r²SCAN+rVV10's value. RPBE, without dispersion, has the opposite sign to r²SCAN+rVV10.", "zero_point_term_to_add_eV": {"r²SCAN+rVV10": -0.03}}], "rate_constants": {"about": "log₁₀ of rates in s⁻¹ over one saddle at one site, by harmonic transition-state theory. Each takes its method's energies, and r²SCAN+rVV10's quantum vibrations of the atoms that the zero-point terms cover, with those under 50 cm⁻¹ raised to that. The spread is that of the methods with dispersion. It isn't the whole error, since tunnelling, other paths, anharmonic motion and the other atoms' entropy are left out. None is given where a barrier is too low for the theory, or from a molecule that the method binds by under 3kT. They haven't been checked against measurements, and aren't rates of growth or etching.", "tables": [{"of": "Backwards from the path's end over the saddle. The molecule can desorb instead, so this doesn't rank gases by how readily they react.", "rates": [{"celsius": 100, "log10_per_second": {"r²SCAN+rVV10": 3.6, "HSE06-D3(BJ)": 3.2, "rev-vdW-DF2": 3.9, "RPBE": null, "ωB97M-V": -0.1}, "spread_in_decades": 4.0}, {"celsius": 200, "log10_per_second": {"r²SCAN+rVV10": 5.3, "HSE06-D3(BJ)": 5.1, "rev-vdW-DF2": 5.6, "RPBE": null, "ωB97M-V": 2.4}, "spread_in_decades": 3.2}, {"celsius": 300, "log10_per_second": {"r²SCAN+rVV10": 6.5, "HSE06-D3(BJ)": 6.3, "rev-vdW-DF2": 6.7, "RPBE": null, "ωB97M-V": 4.1}, "spread_in_decades": 2.6}, {"celsius": 400, "log10_per_second": {"r²SCAN+rVV10": 7.3, "HSE06-D3(BJ)": 7.1, "rev-vdW-DF2": null, "RPBE": null, "ωB97M-V": 5.3}}]}]}, "notes": ["A separate search over sites and conformers found no product of this equation alone that lies more than 0.05 eV below this path's."], "states": {"about": "All of these are r²SCAN+rVV10's, unless a key names another method. An atom's number is its place in the cell, and a bonded neighbour is any atom within about 1.3 times the sum of the covalent radii, which at a saddle can be a mere contact. Energies count from the surface before the step, with any arriving gas far away. An imaginary wavenumber is from DFT's curvature along a direction that the optimiser's model gave, so its size is a lower limit. Stiff vibrations are the harmonic ones above 1300 cm⁻¹, of the atoms around the reacting bonds alone. A slab's gap and edges are those of the whole thin slab at its k-points, surface states and underside included, so they aren't the material's own. Where a molecule has no bound empty level, its LUMO is a state of its box. The dipole is the whole cell's, and is positive where its positive end is on top.", "in_order": [{"state": "the surface before the step", "is": "a minimum", "lengths_Å": {"O133–H139": 0.97}, "stiff_vibrations_per_cm": [1667, 2947, 3750, 3824], "bonded_neighbours_Å": {"O132": "H143 0.96, Zr104 2.11", "O133": "H139 0.97, H137 1.01, Zr112 2.32", "H139": "O133 0.97"}, "bader_charges_e": {"O132": -1.26, "O133": -1.24, "H139": 0.6}, "gap_eV": {"r²SCAN+rVV10": 4.49, "HSE06-D3(BJ)": 5.59}, "band_edges_from_the_vacuum_eV": {"r²SCAN+rVV10": {"highest_filled": -6.65, "lowest_empty": -2.16}, "HSE06-D3(BJ)": {"highest_filled": -7.36, "lowest_empty": -1.77}}, "dipole_e_Å": 0.0}, {"state": "the arriving gas", "is": "a molecule of MgC₁₀H₁₀", "lengths_Å": {"Mg145–C146": 2.32, "Mg145–C147": 2.32, "Mg145–C148": 2.32, "Mg145–C149": 2.32, "Mg145–C150": 2.32}, "bonded_neighbours_Å": {"Mg145": "10 C at 2.32 to 2.32", "C146": "H151 1.08, C150 1.42, C147 1.42, Mg145 2.32", "C147": "H152 1.08, C148 1.42, C146 1.42, Mg145 2.32", "C148": "H153 1.08, C149 1.42, C147 1.42, Mg145 2.32", "C149": "H154 1.08, C150 1.42, C148 1.42, Mg145 2.32", "C150": "H155 1.08, C149 1.42, C146 1.42, Mg145 2.32"}, "bader_charges_e": {"Mg145": 1.71, "C146": -0.2, "C147": -0.2, "C148": -0.2, "C149": -0.2, "C150": -0.2}, "homo_lumo_gap_eV": {"r²SCAN+rVV10": 5.27, "HSE06-D3(BJ)": 5.42}}, {"state": "the adsorbed complex", "is": "a minimum off the path, which may lie at another site", "lengths_Å": {"Mg145–C146": 3.42, "Mg145–C147": 2.93, "Mg145–C148": 2.29, "Mg145–C149": 2.56, "Mg145–C150": 3.23, "Mg145–O133": 2.01, "Mg145–O125": 2.07}, "bonded_neighbours_Å": {"O125": "H129 0.97, Mg145 2.07, Zr101 2.19, Zr115 2.28", "O133": "H139 0.96, Mg145 2.01, Zr112 2.23", "Mg145": "O133 2.01, O125 2.07, O106 2.44, C148 2.29, C158 2.32, C149 2.56", "C146": "H151 1.08, C147 1.40, C150 1.41", "C147": "H152 1.08, C146 1.40, C148 1.42", "C148": "H153 1.09, C147 1.42, C149 1.44, Mg145 2.29", "C149": "H154 1.08, C150 1.40, C148 1.44, Mg145 2.56", "C150": "H155 1.08, C149 1.40, C146 1.41"}, "bader_charges_e": {"O125": -1.38, "O133": -1.35, "Mg145": 1.73, "C146": -0.07, "C147": -0.11, "C148": -0.33, "C149": -0.2, "C150": -0.06, "sum over the atoms from the gas": 0.21}, "gap_eV": {"r²SCAN+rVV10": 2.18, "HSE06-D3(BJ)": 2.95}, "dipole_e_Å": -0.6, "other_bonds_since_the_reactants": "O106–Mg145, Zr115–C159, O125–Mg145, O132–H137 and O133–Mg145 formed, and O133–H137, Mg145–C156, Mg145–C157, Mg145–C159 and Mg145–C160 parted"}, {"state": "the path's start", "is": "a minimum", "energy_eV": -1.28, "lengths_Å": {"H139–C146": 2.71, "Mg145–O132": 1.98, "O133–H139": 0.97, "Mg145–C146": 2.41, "Mg145–C147": 2.43, "Mg145–C148": 2.42, "Mg145–C149": 2.38, "Mg145–C150": 2.39}, "other_bonds_since_the_reactants": "Zr117–C160 and O133–Mg145 formed, and Mg145–C156, Mg145–C158, Mg145–C159 and Mg145–C160 parted"}, {"state": "the saddle", "is": "a saddle", "energy_eV": -0.92, "lengths_Å": {"H139–C146": 1.43, "Mg145–O132": 1.96, "O133–H139": 1.23, "Mg145–C146": 3.13, "Mg145–C147": 2.62, "Mg145–C148": 2.39, "Mg145–C149": 2.9, "Mg145–C150": 3.33}, "angles_deg": {"O133–H139–C146": 166, "Mg145–C146–H139": 46, "C146–Mg145–O132": 119, "C147–Mg145–O132": 97, "C148–Mg145–O132": 106, "C149–Mg145–O132": 136, "C150–Mg145–O132": 141}, "imaginary_wavenumber_per_cm": 957, "bonded_neighbours_Å": {"O132": "H143 0.96, Mg145 1.96, Zr104 2.21", "O133": "H137 0.98, H139 1.23, Mg145 2.01, Zr112 2.33", "H139": "O133 1.23", "Mg145": "O132 1.96, O133 2.01, C157 2.32, C148 2.39, C156 2.54, C147 2.62", "C146": "H151 1.08, C147 1.44, C150 1.44", "C147": "H152 1.08, C148 1.40, C146 1.44, Mg145 2.62", "C148": "H153 1.09, C147 1.40, C149 1.43, Mg145 2.39", "C149": "H154 1.08, C150 1.38, C148 1.43", "C150": "H155 1.08, C149 1.38, C146 1.44"}, "bader_charges_e": {"O132": -1.37, "O133": -1.31, "H139": 0.47, "Mg145": 1.73, "C146": -0.2, "C147": -0.12, "C148": -0.26, "C149": -0.08, "C150": -0.06}, "gap_eV": {"r²SCAN+rVV10": 3.12, "HSE06-D3(BJ)": 3.9}, "dipole_e_Å": -0.14, "other_bonds_since_the_reactants": "Zr117–C160 and O133–Mg145 formed, and Mg145–C158, Mg145–C159 and Mg145–C160 parted"}, {"state": "the path's end", "is": "a minimum", "energy_eV": -1.67, "lengths_Å": {"H139–C146": 1.1, "Mg145–O132": 1.97, "O133–H139": 2.68, "Mg145–C146": 3.57, "Mg145–C147": 2.75, "Mg145–C148": 2.78, "Mg145–C149": 3.58, "Mg145–C150": 3.97}, "bonded_neighbours_Å": {"O132": "H143 0.96, Mg145 1.97, Zr104 2.19", "O133": "H137 0.97, Mg145 1.95, Zr112 2.16", "H139": "C146 1.10", "Mg145": "O133 1.95, O132 1.97, C157 2.33, C156 2.42, C158 2.43, C160 2.55, C159 2.58", "C146": "H139 1.10, H151 1.10, C147 1.49, C150 1.49", "C147": "H152 1.08, C148 1.35, C146 1.49", "C148": "H153 1.08, C147 1.35, C149 1.46", "C149": "H154 1.08, C150 1.35, C148 1.46", "C150": "H155 1.08, C149 1.35, C146 1.49"}, "bader_charges_e": {"O132": -1.36, "O133": -1.35, "H139": 0.06, "Mg145": 1.74, "C146": 0.02, "C147": -0.09, "C148": -0.12, "C149": -0.03, "C150": -0.04}, "gap_eV": {"r²SCAN+rVV10": 3.44, "HSE06-D3(BJ)": 4.24}, "dipole_e_Å": 0.08, "other_bonds_since_the_reactants": "O133–Mg145 formed"}, {"state": "the surface after the step", "is": "a minimum", "lengths_Å": {"Mg145–O132": 1.96}, "stiff_vibrations_per_cm": [3808, 3873], "bonded_neighbours_Å": {"O132": "H143 0.96, Mg145 1.96, Zr104 2.15", "O133": "H137 0.96, Mg145 1.94, Zr112 2.13", "Mg145": "O133 1.94, O132 1.96, O111 2.15, C157 2.40, C156 2.41, C158 2.44, C160 2.45, C159 2.48"}, "bader_charges_e": {"O132": -1.35, "O133": -1.34, "Mg145": 1.75}, "gap_eV": {"r²SCAN+rVV10": 3.31, "HSE06-D3(BJ)": 4.11}, "band_edges_from_the_vacuum_eV": {"r²SCAN+rVV10": {"highest_filled": -5.7, "lowest_empty": -2.4}, "HSE06-D3(BJ)": {"highest_filled": -6.13, "lowest_empty": -2.02}}, "dipole_e_Å": -0.16, "other_bonds_since_the_reactants": "O111–Mg145 and O133–Mg145 formed"}, {"state": "the leaving gas", "is": "a molecule of C₅H₆", "lengths_Å": {"H139–C146": 1.1}, "bonded_neighbours_Å": {"H139": "C146 1.10", "C146": "H151 1.10, H139 1.10, C150 1.50, C147 1.50", "C147": "H152 1.08, C148 1.35, C146 1.50", "C148": "H153 1.08, C147 1.35, C149 1.46", "C149": "H154 1.08, C150 1.35, C148 1.46", "C150": "H155 1.08, C149 1.35, C146 1.50"}, "bader_charges_e": {"H139": 0.03, "C146": 0.02, "C147": -0.05, "C148": -0.04, "C149": -0.04, "C150": -0.05}, "homo_lumo_gap_eV": {"r²SCAN+rVV10": 4.15, "HSE06-D3(BJ)": 5.0}}]}, "structures": {"about": "Positions in Å of the reacting groups and the atoms that hold them, with the vacuum along +z. The slab is periodic in its plane, so two bonded atoms may be printed a cell apart. The minima and saddles are r²SCAN+rVV10's.", "the path's start": "Zr104 7.67 2.00 14.87; Zr112 4.53 3.31 14.98; Zr117 4.38 -0.11 15.27; O132 7.48 1.49 16.98; O133 4.88 3.22 17.37; H137 4.15 2.74 17.86; H139 4.84 4.16 17.61; H143 8.40 1.40 17.25; Mg145 6.57 2.45 18.45; C146 6.98 4.71 19.20; C147 8.17 4.27 18.58; C148 8.68 3.19 19.35; C149 7.80 2.96 20.43; C150 6.74 3.90 20.34; H151 6.38 5.55 18.87; H152 8.64 4.72 17.72; H153 9.61 2.66 19.16; H154 7.92 2.21 21.20; H155 5.92 4.00 21.03; C156 5.09 0.07 18.83; C157 4.91 1.15 19.71; C158 3.61 1.69 19.46; C159 3.01 0.95 18.44; C160 3.94 -0.05 18.01; H161 5.94 -0.61 18.83; H162 5.53 1.38 20.56; H163 3.14 2.50 20.01; H164 2.03 1.11 18.03; H165 3.68 -0.96 17.47", "the saddle": "Zr104 7.67 2.01 14.88; Zr112 4.52 3.33 15.05; Zr117 4.38 -0.12 15.26; O132 7.50 1.56 17.03; O133 4.71 3.22 17.37; H137 3.89 2.84 17.72; H139 5.05 4.22 18.00; H143 8.42 1.47 17.32; Mg145 6.12 2.12 18.30; C146 5.71 5.18 18.84; C147 6.99 4.55 18.71; C148 7.16 3.67 19.78; C149 6.02 3.81 20.65; C150 5.17 4.74 20.10; H151 5.44 6.09 18.33; H152 7.69 4.73 17.90; H153 8.05 3.09 19.99; H154 5.86 3.26 21.57; H155 4.22 5.05 20.51; C156 5.13 -0.16 18.84; C157 4.95 0.83 19.83; C158 3.65 1.40 19.65; C159 3.04 0.75 18.57; C160 3.96 -0.20 18.04; H161 5.96 -0.85 18.78; H162 5.60 1.00 20.67; H163 3.22 2.19 20.25; H164 2.05 0.96 18.19; H165 3.69 -1.04 17.40", "the path's end": "Zr104 7.66 2.02 14.87; Zr112 4.52 3.33 15.12; Zr117 4.37 -0.13 15.19; O132 7.46 1.60 17.00; O133 4.77 3.26 17.27; H137 3.91 2.99 17.62; H139 5.43 5.39 18.75; H143 8.36 1.48 17.34; Mg145 5.95 2.03 18.20; C146 6.40 5.41 19.27; C147 7.31 4.37 18.73; C148 7.70 3.55 19.73; C149 7.07 3.99 20.98; C150 6.30 5.07 20.72; H151 6.80 6.41 19.10; H152 7.63 4.34 17.69; H153 8.40 2.73 19.66; H154 7.20 3.51 21.94; H155 5.71 5.62 21.44; C156 5.65 -0.16 19.16; C157 5.78 0.81 20.17; C158 4.60 1.61 20.18; C159 3.75 1.11 19.17; C160 4.39 0.04 18.53; H161 6.36 -0.94 18.93; H162 6.61 0.90 20.86; H163 4.40 2.44 20.84; H164 2.77 1.50 18.92; H165 3.95 -0.63 17.80"}, "notes_on_the_results": {"doubts": ["By the adsorbed complex, O133–H137 parted too. The equation doesn't show that, and the energies include it.", "The path starts where Mg145–C158, Mg145–C159 and Mg145–C160 parted already. No path up to there was converged, so a higher saddle may come first."]}, "run_times": ["search for the step's paths with the learned potential PET-MAD and D3(BJ) (165 atoms): 10,577 s on 16 vCPUs (AMD EPYC).", "first guesses at the step's saddles with the learned potential PET-MAD and D3(BJ) (165 atoms): 684 s on 16 vCPUs (AMD EPYC).", "searches for saddles and their ends with a learned potential, and not DFT, 3 runs (165 atoms): 48 to 500 s each on one shared H100.", "turning groups about their bonds, with no energies: 3 s on 4 vCPUs (AMD EPYC).", "relaxations with a learned potential, and not DFT, 2 runs (154 to 165 atoms): 53 to 66 s each on one shared H100.", "checks of the proposed structures with the learned potential PET-MAD and D3(BJ), 2 runs (165 atoms): 114 to 1,419 s each on 8 vCPUs (AMD EPYC).", "r²SCAN+rVV10 relaxation in our DFT code, with the learned potential PET-MAD choosing the steps, 10 runs (144 to 165 atoms): 65 to 269 s each on 16 vCPUs (AMD EPYC, Intel Xeon).", "r²SCAN+rVV10 single point in our DFT code, with a search for lower electronic states, 13 runs (144 to 165 atoms): 116 to 511 s each on 16 vCPUs (AMD EPYC, Intel Xeon, Intel Xeon Platinum 8488C).", "r²SCAN+rVV10 relaxation of a molecule in our DFT code, with the learned potential PET-MAD choosing the steps, 3 runs (11 to 21 atoms): 25 to 42 s each on 8 vCPUs (AMD EPYC).", "r²SCAN+rVV10 single point of a molecule in our DFT code, with a search for lower electronic states, 3 runs (11 to 21 atoms): 49 to 126 s each on 8 vCPUs (AMD EPYC, Intel Xeon).", "r²SCAN+rVV10 search for saddles and their ends in our DFT code, with the learned potential PET-MAD choosing the steps, 3 runs (165 atoms): 1,104 to 2,437 s each on 16 vCPUs (AMD EPYC, Intel Xeon).", "search for the lowest product with the learned potential PET-MAD and D3(BJ) (165 atoms): 721 s on 16 vCPUs (AMD EPYC).", "rev-vdW-DF2 single point of a molecule in our DFT code, with a search for lower electronic states, 2 runs (11 to 21 atoms): 24 s each on 8 vCPUs (AMD EPYC).", "RPBE single point of a molecule in our DFT code, with a search for lower electronic states, 2 runs (11 to 21 atoms): 14 to 16 s each on 8 vCPUs (AMD EPYC).", "HSE06-D3(BJ) single point of a molecule in our DFT code, with a search for lower electronic states (21 atoms): 9 s on one H200.", "ωB97M-V single point of a molecule in our DFT code, with a search for lower electronic states (21 atoms): 16 s on one H200.", "HSE06-D3(BJ) single point of a molecule in our DFT code, with a search for lower electronic states (11 atoms): 39 s on 8 vCPUs (AMD EPYC).", "ωB97M-V single point of a molecule in our DFT code, with a search for lower electronic states (11 atoms): 110 s on 8 vCPUs (AMD EPYC).", "rev-vdW-DF2 single point in our DFT code, with a search for lower electronic states (144 atoms): 120 s on 16 vCPUs (Intel Xeon).", "RPBE single point in our DFT code, with a search for lower electronic states (144 atoms): 139 s on 16 vCPUs (Intel Xeon).", "HSE06-D3(BJ) single point in our DFT code, with a search for lower electronic states (144 atoms): 19 s on one H100.", "ωB97M-V single point in our DFT code, with a search for lower electronic states (144 atoms): 51 s on one H100.", "rev-vdW-DF2 single points on 4 structures in our DFT code, with a search for lower electronic states (165 atoms): 527 s on 16 vCPUs (Intel Xeon).", "RPBE single points on 4 structures in our DFT code, with a search for lower electronic states (165 atoms): 563 s on 16 vCPUs (Intel Xeon).", "HSE06-D3(BJ) single points on 4 structures in our DFT code, with a search for lower electronic states (165 atoms): 4,691 s on 16 vCPUs (Intel Xeon).", "ωB97M-V single points on 4 structures in our DFT code, with a search for lower electronic states (165 atoms): 14,730 s on 16 vCPUs (Intel Xeon).", "r²SCAN+rVV10 force constants by finite differences in our DFT code, 5 runs (144 to 165 atoms): 425 to 2,676 s each on 16 vCPUs (AMD EPYC, Intel Xeon).", "r²SCAN+rVV10 force constants by finite differences in our DFT code, 2 runs (11 to 21 atoms): 316 to 360 s each on 8 vCPUs (AMD EPYC)."]}